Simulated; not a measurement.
{"series": "The ions of Ta(NtBu)X2, in the gas", "what_changes": "the ligand X", "about": "These values are gathered from the members' own records, and the series may have further members that aren't given here. A pair of members is compared in the methods that have both. The methods disagree on it if two put it in opposite orders, each by more than any stated margin, and it's otherwise too close to tell if one is within that margin. Signs are counted likewise. A percentage is null where the mean size is within the margin. Agreement between methods doesn't show that they're right.", "quantities": [{"quantity": "the vertical ionisation energy, in eV", "methods_and_checks": ["Single points in PySCF, in a triple-zeta basis with diffuse functions (quadruple zeta for CCSD(T)), on ωB97X-D3(BJ) structures, with a shared spin–orbit shift and, unless the value is vertical, zero-point energy. A member may never have been made. The check that follows covers only the members that are marked as within it. On 24 measured vertical ionisation energies of transition metals' compounds (d⁰ and d¹⁰ halides and oxides, metallocenes and two carbonyls), ωB97M-V is off by a mean of 0.22 eV (2.3%), which passes the limit of 5% that was set beforehand, as do its trends."], "members": [{"member": "Ta(NtBu)H2 (X = H)", "ωB97M-V": 7.36, "PBE0-D3(BJ)": 7.32, "r²SCAN-D4": 7.38, "B2GP-PLYP-D3(BJ)": 7.19, "CCSD(T)": 7.25}, {"member": "Ta(NtBu)F2 (X = F)", "ωB97M-V": 8.35, "PBE0-D3(BJ)": 8.38, "r²SCAN-D4": 8.41, "B2GP-PLYP-D3(BJ)": 8.28}, {"member": "Ta(NtBu)Br2 (X = Br)", "ωB97M-V": 8.01, "PBE0-D3(BJ)": 7.95, "r²SCAN-D4": 7.98, "B2GP-PLYP-D3(BJ)": 7.84}, {"member": "Ta(NtBu)(NH2)2 (X = NH2, amido)", "ωB97M-V": 6.81, "PBE0-D3(BJ)": 6.8, "r²SCAN-D4": 6.84, "B2GP-PLYP-D3(BJ)": 6.69}, {"member": "Ta(NtBu)(NMe2)2 (X = NMe2, dimethylamido)", "ωB97M-V": 6.43, "PBE0-D3(BJ)": 6.39, "r²SCAN-D4": 6.44, "B2GP-PLYP-D3(BJ)": 6.25}, {"member": "Ta(NtBu)(NEtMe)2 (X = NEtMe, ethylmethylamido)", "ωB97M-V": 6.32, "PBE0-D3(BJ)": 6.26, "r²SCAN-D4": 6.29, "B2GP-PLYP-D3(BJ)": 6.13}, {"member": "Ta(NtBu)(NEt2)2 (X = NEt2, diethylamido)", "ωB97M-V": 6.2, "PBE0-D3(BJ)": 6.13, "r²SCAN-D4": 6.16, "B2GP-PLYP-D3(BJ)": 6.0}, {"member": "Ta(NtBu)(OH)2 (X = OH, hydroxo)", "ωB97M-V": 7.43, "PBE0-D3(BJ)": 7.44, "r²SCAN-D4": 7.47, "B2GP-PLYP-D3(BJ)": 7.33}], "agreement": {"margin": 0.05, "all methods": {"on_each_member's_sign": {"agree": 8, "disagree": 0}, "on_each_pair's_order": {"agree": 28, "disagree": 0}}, "PBE0-D3(BJ) against ωB97M-V": {"on_each_member's_sign": {"agree": 8, "disagree": 0}, "on_each_pair's_order": {"agree": 28, "disagree": 0}, "mean_difference": -0.03, "mean_absolute_difference_as_percent_of_the_mean_size": 0.6, "mean_absolute_difference_in_changes_between_members_as_percent_of_their_mean_size": 4.4}, "r²SCAN-D4 against ωB97M-V": {"on_each_member's_sign": {"agree": 8, "disagree": 0}, "on_each_pair's_order": {"agree": 28, "disagree": 0}, "mean_difference": 0.0075, "mean_absolute_difference_as_percent_of_the_mean_size": 0.5, "mean_absolute_difference_in_changes_between_members_as_percent_of_their_mean_size": 4.6}, "B2GP-PLYP-D3(BJ) against ωB97M-V": {"on_each_member's_sign": {"agree": 8, "disagree": 0}, "on_each_pair's_order": {"agree": 28, "disagree": 0}, "mean_difference": -0.15, "mean_absolute_difference_as_percent_of_the_mean_size": 2.1, "mean_absolute_difference_in_changes_between_members_as_percent_of_their_mean_size": 5.7}}}, {"quantity": "the adiabatic ionisation energy, in eV", "methods_and_checks": ["Single points in PySCF, in a triple-zeta basis with diffuse functions (quadruple zeta for CCSD(T)), on ωB97X-D3(BJ) structures, with a shared spin–orbit shift and, unless the value is vertical, zero-point energy. A member may never have been made. Each ion has the lowest form that any start reached. Other isomers weren't searched for, and may lie lower. The check that follows covers only the members that are marked as within it. On 23 measured adiabatic ionisation energies of transition metals' compounds (small oxides, carbonyls, Cp compounds and three monofluorides), ωB97M-V is off by a mean of 0.22 eV (2.9%), which passes the limit of 5% that was set beforehand, as do its trends."], "members": [{"member": "Ta(NtBu)H2 (X = H)", "ωB97M-V": 6.99, "PBE0-D3(BJ)": 6.93, "r²SCAN-D4": 6.98, "B2GP-PLYP-D3(BJ)": 6.8, "CCSD(T)": 6.91}, {"member": "Ta(NtBu)F2 (X = F)", "ωB97M-V": 7.89, "PBE0-D3(BJ)": 7.82, "r²SCAN-D4": 7.79, "B2GP-PLYP-D3(BJ)": 7.75}, {"member": "Ta(NtBu)Br2 (X = Br)", "ωB97M-V": 7.63, "PBE0-D3(BJ)": 7.49, "r²SCAN-D4": 7.5, "B2GP-PLYP-D3(BJ)": 7.38}, {"member": "Ta(NtBu)(NH2)2 (X = NH2, amido)", "ωB97M-V": 6.34, "PBE0-D3(BJ)": 6.22, "r²SCAN-D4": 6.24, "B2GP-PLYP-D3(BJ)": 6.14}, {"member": "Ta(NtBu)(NMe2)2 (X = NMe2, dimethylamido)", "ωB97M-V": 5.95, "PBE0-D3(BJ)": 5.83, "r²SCAN-D4": 5.83, "B2GP-PLYP-D3(BJ)": 5.67}, {"member": "Ta(NtBu)(NEtMe)2 (X = NEtMe, ethylmethylamido)", "note": "Ta(NtBu)(NEtMe)2⁺ has 2 new Ta–C contacts at a bonding distance (2.62, 2.76 Å) and 1 new Ta–H contact at a bonding distance (2.30 Å). So this value isn't comparable with an intact ion's.", "ωB97M-V": 5.68, "PBE0-D3(BJ)": 5.54, "r²SCAN-D4": 5.55, "B2GP-PLYP-D3(BJ)": 5.41}, {"member": "Ta(NtBu)(NEt2)2 (X = NEt2, diethylamido)", "note": "Ta(NtBu)(NEt2)2⁺ has 2 new Ta–C contacts at a bonding distance (2.64, 2.75 Å) and 1 new Ta–H contact at a bonding distance (2.31 Å). So this value isn't comparable with an intact ion's.", "ωB97M-V": 5.65, "PBE0-D3(BJ)": 5.5, "r²SCAN-D4": 5.52, "B2GP-PLYP-D3(BJ)": 5.37}, {"member": "Ta(NtBu)(OH)2 (X = OH, hydroxo)", "ωB97M-V": 6.94, "PBE0-D3(BJ)": 6.84, "r²SCAN-D4": 6.84, "B2GP-PLYP-D3(BJ)": 6.78}], "agreement": {"margin": 0.05, "all methods": {"on_each_member's_sign": {"agree": 8, "disagree": 0}, "on_each_pair's_order": {"agree": 26, "disagree": 0, "too_close_to_tell": 2}}, "PBE0-D3(BJ) against ωB97M-V": {"on_each_member's_sign": {"agree": 8, "disagree": 0}, "on_each_pair's_order": {"agree": 26, "disagree": 0, "too_close_to_tell": 2}, "mean_difference": -0.113, "mean_absolute_difference_as_percent_of_the_mean_size": 1.7, "mean_absolute_difference_in_changes_between_members_as_percent_of_their_mean_size": 3.8}, "r²SCAN-D4 against ωB97M-V": {"on_each_member's_sign": {"agree": 8, "disagree": 0}, "on_each_pair's_order": {"agree": 26, "disagree": 0, "too_close_to_tell": 2}, "mean_difference": -0.103, "mean_absolute_difference_as_percent_of_the_mean_size": 1.5, "mean_absolute_difference_in_changes_between_members_as_percent_of_their_mean_size": 3.8}, "B2GP-PLYP-D3(BJ) against ωB97M-V": {"on_each_member's_sign": {"agree": 8, "disagree": 0}, "on_each_pair's_order": {"agree": 26, "disagree": 0, "too_close_to_tell": 2}, "mean_difference": -0.221, "mean_absolute_difference_as_percent_of_the_mean_size": 3.3, "mean_absolute_difference_in_changes_between_members_as_percent_of_their_mean_size": 6.4}}}, {"quantity": "the adiabatic electron affinity, in eV", "methods_and_checks": ["Single points in PySCF, in a triple-zeta basis with diffuse functions (quadruple zeta for CCSD(T)), on ωB97X-D3(BJ) structures, with a shared spin–orbit shift and, unless the value is vertical, zero-point energy. A member may never have been made. Each ion has the lowest form that any start reached. Other isomers weren't searched for, and may lie lower. The check that follows covers only the members that are marked as within it. On 36 measured adiabatic electron affinities of transition metals' compounds (mostly oxides and carbonyls, with only two halides), ωB97M-V is off by a mean of 0.20 eV (9.8%), which passes the limit of 12% that was set beforehand, as do its trends."], "members": [{"member": "Ta(NtBu)H2 (X = H)", "note": "The methods disagree on the spin of Ta(NtBu)H2⁻: the singlet is lower in B2GP-PLYP-D3(BJ), by up to 0.03 eV. The relaxed Ta(NtBu)H2⁻ is taken as the triplet in every method.", "ωB97M-V": 0.88, "PBE0-D3(BJ)": 0.85, "r²SCAN-D4": 0.84, "B2GP-PLYP-D3(BJ)": 0.68, "CCSD(T)": 0.84}, {"member": "Ta(NtBu)F2 (X = F)", "ωB97M-V": 1.46, "PBE0-D3(BJ)": 1.3, "r²SCAN-D4": 1.24, "B2GP-PLYP-D3(BJ)": 1.41}, {"member": "Ta(NtBu)Br2 (X = Br)", "note": "The triplet of Ta(NtBu)Br2⁻ lies too close to its singlet to be sure of its spin. In ωB97M-V, Ta(NtBu)Br2⁻ is a mixture of spins (⟨S²⟩ is 0.21, against 0.00 for a pure singlet), and no energy is corrected for that.", "ωB97M-V": 1.56, "PBE0-D3(BJ)": 1.41, "r²SCAN-D4": 1.43, "B2GP-PLYP-D3(BJ)": 1.41}, {"member": "Ta(NtBu)(NH2)2 (X = NH2, amido)", "ωB97M-V": 0.53, "PBE0-D3(BJ)": 0.44, "r²SCAN-D4": 0.41, "B2GP-PLYP-D3(BJ)": 0.6}, {"member": "Ta(NtBu)(NMe2)2 (X = NMe2, dimethylamido)", "ωB97M-V": 0.52, "PBE0-D3(BJ)": 0.43, "r²SCAN-D4": 0.43, "B2GP-PLYP-D3(BJ)": 0.54}, {"member": "Ta(NtBu)(NEtMe)2 (X = NEtMe, ethylmethylamido)", "ωB97M-V": 0.53, "PBE0-D3(BJ)": 0.43, "r²SCAN-D4": 0.43, "B2GP-PLYP-D3(BJ)": 0.54}, {"member": "Ta(NtBu)(NEt2)2 (X = NEt2, diethylamido)", "ωB97M-V": 0.5, "PBE0-D3(BJ)": 0.39, "r²SCAN-D4": 0.4, "B2GP-PLYP-D3(BJ)": 0.49}, {"member": "Ta(NtBu)(OH)2 (X = OH, hydroxo)", "ωB97M-V": 0.89, "PBE0-D3(BJ)": 0.78, "r²SCAN-D4": 0.73, "B2GP-PLYP-D3(BJ)": 0.89}], "agreement": {"margin": 0.05, "all methods": {"on_each_member's_sign": {"agree": 8, "disagree": 0}, "on_each_pair's_order": {"agree": 20, "disagree": 1, "too_close_to_tell": 7}}, "PBE0-D3(BJ) against ωB97M-V": {"on_each_member's_sign": {"agree": 8, "disagree": 0}, "on_each_pair's_order": {"agree": 21, "disagree": 0, "too_close_to_tell": 7}, "mean_difference": -0.105, "mean_absolute_difference_as_percent_of_the_mean_size": 12.2, "mean_absolute_difference_in_changes_between_members_as_percent_of_their_mean_size": 9.4}, "r²SCAN-D4 against ωB97M-V": {"on_each_member's_sign": {"agree": 8, "disagree": 0}, "on_each_pair's_order": {"agree": 21, "disagree": 0, "too_close_to_tell": 7}, "mean_difference": -0.12, "mean_absolute_difference_as_percent_of_the_mean_size": 14.0, "mean_absolute_difference_in_changes_between_members_as_percent_of_their_mean_size": 12.7}, "B2GP-PLYP-D3(BJ) against ωB97M-V": {"on_each_member's_sign": {"agree": 8, "disagree": 0}, "on_each_pair's_order": {"agree": 20, "disagree": 0, "too_close_to_tell": 8}, "mean_difference": -0.0388, "mean_absolute_difference_as_percent_of_the_mean_size": 7.4, "mean_absolute_difference_in_changes_between_members_as_percent_of_their_mean_size": 21.6}}}, {"quantity": "the peak of the total cross section for ionisation by electrons, in Å²", "methods_and_checks": ["The binary-encounter-Bethe (BEB) model, on PySCF's Hartree–Fock orbitals with its threshold moved to DFT's ionisation energy, or on G₀W₀'s levels from ωB97X-D3(BJ). Both have core potentials beyond Ne. On 1 measured peak cross section of a transition metal's compound, BEB on Hartree–Fock's levels is off by 0.30 Å² (2.0%), but that is too few to judge."], "members": [{"member": "Ta(NtBu)H2 (X = H)", "BEB on Hartree–Fock's levels": 18.5, "BEB on G₀W₀'s levels": 20.8}, {"member": "Ta(NtBu)F2 (X = F)", "BEB on Hartree–Fock's levels": 17.9, "BEB on G₀W₀'s levels": 20.7}, {"member": "Ta(NtBu)Br2 (X = Br)", "BEB on Hartree–Fock's levels": 24.1, "BEB on G₀W₀'s levels": 27.3}, {"member": "Ta(NtBu)(NH2)2 (X = NH2, amido)", "BEB on Hartree–Fock's levels": 23.0, "BEB on G₀W₀'s levels": 26.3}, {"member": "Ta(NtBu)(NMe2)2 (X = NMe2, dimethylamido)", "BEB on Hartree–Fock's levels": 33.1, "BEB on G₀W₀'s levels": 38.2}, {"member": "Ta(NtBu)(NEtMe)2 (X = NEtMe, ethylmethylamido)", "BEB on Hartree–Fock's levels": 38.0, "BEB on G₀W₀'s levels": 44.1}, {"member": "Ta(NtBu)(NEt2)2 (X = NEt2, diethylamido)", "BEB on Hartree–Fock's levels": 43.0, "BEB on G₀W₀'s levels": 49.9}, {"member": "Ta(NtBu)(OH)2 (X = OH, hydroxo)", "BEB on Hartree–Fock's levels": 20.6, "BEB on G₀W₀'s levels": 23.7}], "agreement": {"BEB on G₀W₀'s levels against BEB on Hartree–Fock's levels": {"on_each_member's_sign": {"agree": 8, "disagree": 0}, "on_each_pair's_order": {"agree": 28, "disagree": 0}, "mean_difference": 4.1, "mean_absolute_difference_as_percent_of_the_mean_size": 15.0, "mean_absolute_difference_in_changes_between_members_as_percent_of_their_mean_size": 17.6}}}, {"quantity": "the mean static electronic polarisability, in Å³", "methods_and_checks": ["ωB97M-V without its VV10 term, in PySCF, with all electrons in x2c-TZVPPall and diffuse functions. The polarisability is the electronic part alone, from the dipole in small static fields. The check that follows covers only the members that are marked as within it. On 16 measured polarisabilities (of hydrides, halides, three metallocenes and OsO4), ωB97M-V is off by a mean of 0.31 Å³ (3.6%), which passes the limit of 6% that was set beforehand, as do its trends."], "members": [{"member": "Ta(NtBu)H2 (X = H)", "ωB97M-V": 16.9}, {"member": "Ta(NtBu)F2 (X = F)", "ωB97M-V": 15.2}, {"member": "Ta(NtBu)Br2 (X = Br)", "ωB97M-V": 21.7}, {"member": "Ta(NtBu)(NH2)2 (X = NH2, amido)", "ωB97M-V": 18.9}, {"member": "Ta(NtBu)(NMe2)2 (X = NMe2, dimethylamido)", "ωB97M-V": 26.9}, {"member": "Ta(NtBu)(NEtMe)2 (X = NEtMe, ethylmethylamido)", "ωB97M-V": 30.3}, {"member": "Ta(NtBu)(NEt2)2 (X = NEt2, diethylamido)", "ωB97M-V": 33.6}, {"member": "Ta(NtBu)(OH)2 (X = OH, hydroxo)", "ωB97M-V": 16.9}]}]}